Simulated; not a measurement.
{"formula": "BeO", "space_group": "P6_3mc", "property": "point defect", "of": {"defect": "V on Be's site"}, "method": {"name": "r²SCAN supercell at one k-point, searched from several starting structures in PBEsol, relaxed in VASP, given its energies by single points in our DFT code, corrected for its size, and set against HSE06's band edges, with VASP's changes of energy in a larger supercell of 224 atoms", "program": "VASP 6.6.1 for the supercells' structures, with our DFT code for their energies, our DFT code for the band edges and the permittivity, and pydefect 0.10.1 for the correction", "known_error": "Twenty-nine levels of Ti to Cu, nearly all in tetrahedral semiconductors, were 0.2 eV from measured ones on average, but both in gaps of over 3.5 eV were 0.8 too high; formation energies were 0.5 eV off for Schottky and Frenkel pairs, nearly all in halides, and a like calculation of neutral oxygen vacancies was 0.8 eV off; those tests had no larger supercell. All those tests but the oxygen vacancies' had VASP's energies for the supercells, and not our DFT code's. The cells weren't relaxed again in our DFT code, which would usually change the energies only slightly. A capture's relaxation and emission peak are more sensitive to that."}, "notes": ["Charges from +3 to −3 were calculated, in a supercell of 104 atoms whose images lie 9.7 Å apart. There, at one mean-value k-point, away from Γ, VASP relaxed 35 defect structures with PBEsol, and then, with r²SCAN, the best at each charge that the defect held. A relaxation stops, often at its first step in the second functional, once it is predicted to gain under 4 meV more in the first or 8 meV in the second, and that gain is counted. One that runs out of steps may have up to 50 meV left. The size correction (after Kumagai and Oba) uses a static permittivity of 6.7 to 7.5 by axis.", "Where V has a partly filled d or f shell, its levels are less sure, since r²SCAN misplaces such a shell.", "The remaining notes are on the crystal's structure and ground state.", "The gap in r²SCAN is typically 20 to 30% too narrow, by our tests."], "caution": "Some of these results are doubtful; see the notes after them.", "values": {"host_band_gap_eV": 9.57, "stable_charges": [3, 2, 1, 0, -1, -2, -3], "transition_levels": [{"charges": "+3/+2", "above_valence_band_eV": 1.09, "below_conduction_band_eV": 8.49}, {"charges": "+2/+1", "above_valence_band_eV": 2.31, "below_conduction_band_eV": 7.27}, {"charges": "+1/0", "above_valence_band_eV": 5.43, "below_conduction_band_eV": 4.15}, {"charges": "0/-1", "above_valence_band_eV": 7.57, "below_conduction_band_eV": 2.01}, {"charges": "-1/-2", "above_valence_band_eV": 9.0, "below_conduction_band_eV": 0.58}, {"charges": "-2/-3", "above_valence_band_eV": 9.09, "below_conduction_band_eV": 0.48}], "formation_energy_with_fermi_level_at_valence_band_top_eV": {"+3": -5.39, "+2": -4.3, "+1": -1.99, "0": 3.43, "-1": 11.0, "-2": 20.0, "-3": 29.09}, "formation_energy_with_fermi_level_in_mid_gap_eV": 2.79, "growth_for_these_energies": {"favours_the_defect": "most", "chemical_potentials_from_elements_at_0_K_eV": {"V": -0.08, "Be": -1.51}, "in_equilibrium_with": ["solid V₅O₆ from our own calculations", "solid V₇O₃ from the Materials Project"]}, "unpaired_electrons": {"+3": 0, "+2": 1, "+1": 2, "0": 3, "-1": 4, "-2": 5, "-3": 4}, "capture_of_a_carrier": {"charge_before": 0, "captures": "hole", "zero_phonon_line_eV": 5.43, "relaxation_energy_eV": 1.22, "mean_phonon_energy_meV": 101, "huang_rhys_factor": 12.0, "classical_barrier_to_nonradiative_capture_eV": 3.63, "emission_peak_if_radiative_eV": 4.21, "emission_width_at_300_K_eV": 0.84}}, "structure": {"cell": {"a": 2.691, "c": 4.37}, "sites": [["Be", "2b", "1/3", "2/3", 0], ["O", "2b", "1/3", "2/3", 0.3777]], "relaxed_in": "r²SCAN", "starting_structure": "a measured one from the Crystallography Open Database"}, "ground_state": {"method": "r²SCAN", "program": "our DFT code", "energy_above_hull_meV_per_atom": 0, "magnetic_order": "none"}, "notes_on_the_results": {"notes": ["Aligned by the mean electrostatic potential, HSE06's valence-band top lies 0.88 eV below r²SCAN's, and its conduction-band bottom 0.12 eV above r²SCAN's, whose gap is 8.58 eV with the supercell's settings. Unless it is said below, a deep level stays put while those edges move, so its depth changes by that edge's shift.", "The formation energies and levels are from single points in our DFT code with r²SCAN, at the same k-point, on the structures that VASP relaxed: the perfect cell's and the defect's at charges of +3, +2, +1, 0, −1, −2 and −3. The elements' energies are our DFT code's too, as the chemical potentials are. The structures, the spins, the orbitals that decide which states count, the changes in the larger supercell and the relaxation that follows a capture are VASP's. So are r²SCAN's own gap and band edges above, and the energy by which the perfect crystal traps a carrier, which therefore compares only roughly with the energies here.", "With r²SCAN, VASP also relaxed the states that are stable or nearly so in a larger supercell, of 224 atoms whose images lie 12.5 Å apart, and corrected them likewise. That changed their energies by −0.13 eV at +3, −0.08 eV at +2, −0.06 eV at +1, −0.08 eV at 0, −0.17 eV at −1, −0.24 eV at −2 and −0.53 eV at −3. The results include those changes, while the structures, the relaxation that follows a capture and any other state's energy are the first cell's. Counting from the valence-band top, the first cell alone gave (+3/+2) at 1.04 eV; (+2/+1) at 2.29 eV; (+1/0) at 5.45 eV; (0/−1) at 7.66 eV; (−1/−2) at 9.07 eV; (−2/−3) at 9.38 eV. A still larger cell might move (−2/−3) by up to as much again, either way.", "At a charge of +3, it has 4 O at 1.72 Å, where Be had 4 O at 1.64 Å. At a charge of +2, with one unpaired electron and 92% of the atoms' spin on one V, it has 4 O at 1.76 to 1.85 Å, where Be had 4 O at 1.64 Å. At a charge of +1, with two unpaired electrons and 97% of the atoms' spin on one V, it has 4 O at 1.85 to 1.93 Å, where Be had 4 O at 1.64 Å. At a charge of 0, with three unpaired electrons and 95% of the atoms' spin on one V, it has 5 O at 1.93 to 2.33 Å, where Be had 4 O at 1.64 Å. At a charge of −1, with four unpaired electrons and 92% of the atoms' spin on one V, it has 4 O at 1.99 to 2.04 Å, where Be had 4 O at 1.64 Å.", "At a charge of 0 the defect can capture a hole from the valence-band top, which frees 5.43 eV. The atoms then move, by 1.1 amu^½ Å in mass-weighted distance, and give 1.22 eV to phonons, so the emission peaks at 4.21 eV. Of that relaxation, 0.44 eV is the correction for the cell's size, mostly for the ions' polarisation beyond it. The motion and its forces are only those within the cell. By the forces that set off that motion, the phonons' mean energy is 101 meV, and so the Huang–Rhys factor is 12. That makes the band 0.83 eV wide at half its height in the cold, and 0.84 eV at 300 K. The two states' parabolas cross 3.6 eV up, which is the classical barrier to capture without light. Any error in HSE06's gap passes into these energies. Stiff modes rule the phonons' mean energy, so the Huang–Rhys factor is a lower bound. This isn't the light of a transition within V's own d or f shells, which wasn't calculated. The hole is taken from its band's edge, though by this method it first traps itself in this crystal, by 0.62 eV, which would lower the zero-phonon line by as much. In our tests in GaN, this method's emission peaks were 0.15 to 0.9 eV too low.", "O₂ is taken as no richer than at 1000 K and 1 bar, and all else is at 0 K. With the Fermi level less than 2.15 eV above the valence-band top its energy is below zero, so it would form until it had pushed the Fermi level back.", "The size correction reaches 3.0 eV in the first supercell, so the energy at a charge of +3 and −3 is less sure. The charge −2 is stable by only 0.05 eV, which is within this method's error, so it may not be stable at all. Its structure at a charge of −2 and −3 isn't described here, and may differ by bonds that are broken or made. Only the nearest neighbours are listed, so longer bonds may be left out. HSE06 often makes so wide a gap too narrow, by a few tenths of an eV or, in the widest, by over 2 eV, so levels may lie further from one edge or both than is given, and one just inside the true gap may be missed. The edges' error also passes into the formation energies of charged states, and of those with a shallow or localised carrier."]}, "run_times": {"this_property": ["Our DFT code, r²SCAN single point, 9 runs: from 7 s (4 atoms, 486 k-points) to 45 s (104 atoms, 1 k-point, spin-polarised, charged cell) on 4 vCPUs (Intel Xeon), summing to 3.9 min.", "Our DFT code, HSE06 single point (4 atoms, 245 k-points): 2 s on 16 vCPUs (AMD EPYC).", "Our DFT code, r²SCAN single point with band energies (4 atoms, 847 k-points, bands at 4 k-points): 4 s on 4 vCPUs (AMD EPYC).", "Our DFT code, r²SCAN DFPT Γ-point phonons, permittivity and Born charges with their ground state (4 atoms, 486 k-points, 486-point k-mesh for the density and further k-points of its own for the field's response): 9 s on 4 vCPUs (AMD EPYC).", "pydefect, finite-size charge corrections, 45 runs: 2 to 3 s each on 4 vCPUs, summing to 1.9 min.", "Its runs, timed or not, include those on the perfect crystal, and any on an element, but not those behind its hull of competing phases."]}}